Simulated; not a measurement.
{"formula": "Fe5O7", "space_group": "Cm", "property": "core-level shift in X-ray photoemission", "of": {"line": "O 1s", "reference": "IrO₂, in space group 136"}, "method": {"name": "r²SCAN without a U or spin–orbit coupling, with a core electron lifted to the Fermi level on one atom in a supercell of 60 atoms, and the valence electrons relaxed (ΔSCF). Our own script subtracts the reference crystal's result", "program": "VASP 6.6.1", "known_error": "Our only tests on magnets were ten lines of Fe, Co, Ni, NiO, Co₃Sn₂S₂, CuBi₂O₄ and VN (to which r²SCAN gives moments), of which divalent Cu's lay 1.5 eV below the measured one, and the others from 0.7 below to 0.4 above, while in ionic oxides without moments most lines were about 1 eV too high."}, "notes": ["The sites of O are numbered as the structure lists them, and a value without a site is the mean over its atoms.", "A positive shift is a higher binding energy than the reference's. The initial-state part is from the level's depth in the ground state, and the screening part is positive where the hole is screened less well than in the reference. Satellites, vibrations and surfaces are left out.", "The level's depth is from the crystal's own cell, and the screening part from two runs of the supercell with the same settings, with the hole and without. There the hole's atom is a species of its own, and the others may have softer PAW files.", "The reference was calculated at its measured structure.", "The remaining notes are on the crystal's structure and ground state.", "In our tests on oxides, the gap in r²SCAN with a U missed measured ones by 0.5 eV on average, and was about as often too wide as too narrow.", "r²SCAN+U can choose the wrong magnetic order, or give one to a crystal that really has none.", "With a U, an order of the d orbitals can distort a crystal far more than it really does."], "caution": "Some of these results are doubtful; see the notes after them.", "values": {"binding_energy_from_the_fermi_level_eV": 529.32, "binding_energy_shift_eV": -0.68, "initial_state_part_eV": -0.9, "screening_part_eV": 0.21, "binding_energy_from_the_fermi_level_by_site_eV": {"O1": 529.17, "O2": 529.55, "O3": 529.39, "O4": 529.48, "O5": 529.2, "O6": 529.35, "O7": 529.08}, "binding_energy_shift_by_site_eV": {"O1": -0.83, "O2": -0.45, "O3": -0.61, "O4": -0.52, "O5": -0.8, "O6": -0.65, "O7": -0.92}, "initial_state_part_by_site_eV": {"O1": -1.03, "O2": -0.75, "O3": -0.81, "O4": -0.87, "O5": -0.99, "O6": -0.8, "O7": -1.0}, "screening_part_by_site_eV": {"O1": 0.2, "O2": 0.3, "O3": 0.2, "O4": 0.35, "O5": 0.19, "O6": 0.15, "O7": 0.08}, "counted_from": "the Fermi level", "reference_counted_from": "the Fermi level"}, "structure": {"cell": {"a": 9.618, "b": 2.882, "c": 8.766, "beta": 105.07}, "sites": [["Fe", "2a", 0, 0, 0], ["Fe", "2a", 0.1067, 0, 0.4027], ["Fe", "2a", 0.217, 0, 0.826], ["Fe", "2a", 0.4116, 0, 0.5965], ["Fe", "2a", 0.8072, 0, 0.222], ["O", "2a", 0.0619, 0, 0.6267], ["O", "2a", 0.1435, 0, 0.1956], ["O", "2a", 0.369, 0, 0.0423], ["O", "2a", 0.4572, 0, 0.3697], ["O", "2a", 0.6068, 0, 0.9084], ["O", "2a", 0.7631, 0, 0.4692], ["O", "2a", 0.844, 0, 0.7706]], "relaxed_in": "r²SCAN+U (U = 2.5 eV on Fe)", "starting_structure": "a calculated one from the Materials Project"}, "ground_state": {"method": "r²SCAN+U", "program": "our DFT code", "energy_above_hull_meV_per_atom": 126, "magnetic_order": "ferrimagnetic"}, "notes_on_the_results": {"notes": ["The spins were started in the crystal's ferrimagnetic order, but without its U. The reference, IrO₂, is calculated with no moments allowed, so any shift includes what the moments themselves do.", "A magnetic oxide or halide that has no gap here may be a false metal, whose orbitals can rearrange throughout the supercell once the hole lowers the symmetry, and so make the hole too cheap. A cell of 24 atoms gives the same cost within 0.1 eV, which shows no sign of such a rearrangement. It doesn't tell whether the real crystal has a gap.", "Its ground state has a gap, but any that it has in VASP's r²SCAN is too narrow to be told from none on this mesh, so it is treated as a metal.", "The remaining notes are on the crystal's structure and ground state.", "The crystal's relaxation began in space group C2/m with 12 atoms in the primitive cell, and didn't keep that symmetry."]}, "run_times": {"this_property": ["VASP, r²SCAN ground state with its core levels, 2 runs: 61 s (6 atoms, 1,408 k-points) and 20 min (12 atoms, 960 k-points, spin-polarised) on 16 vCPUs (AMD EPYC).", "VASP, r²SCAN ΔSCF core-level binding energy from a ground state and a core-hole run, 15 runs: from 15 min (48 atoms, 75 k-points) to 49 min (60 atoms, 45 k-points, spin-polarised) on 16 vCPUs, summing to 7.1 h.", "Together these used 119 vCPU-hours.", "Its runs, timed or not, include those on its reference."]}}